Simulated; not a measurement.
{"formula": "CrRu3", "space_group": "Pmm2", "property": "magnetic ground state among collinear orders", "method": {"name": "r²SCAN", "program": "dft", "known_error": "On metals of V to Ni other than oxides and halides in our tests, it told rightly whether a magnet has a net moment or is an antiferromagnet in 82 of 96, made strong magnets' net moments 14% too large on average, and gave moments to 13 of 22 that have no magnetic order. Its competing phases and elements may have used any of our builds. Put on one zero, their energies agreed within 0.13 meV per atom in nine of ten, but about one magnetic run in fifty ended in another state."}, "notes": ["The moments are spins alone, and a site's is that within a sphere whose radius is about 0.4 of its atom's shortest bond.", "r²SCAN puts the magnetic metals Cr, Fe and Co too low in energy beside many of their compounds, so one that has been made can seem unstable, most of all where that element is among its competing phases.", "Plain r²SCAN's moments in the antiferromagnetic metals that we tested were about right where the measured ones are large, but 1 to 2 μB too high where those are about 2 μB or less. Plain r²SCAN also gives moments, small or large, to many metals that have no magnetic order."], "caution": "Some of these results are doubtful; see the notes after them.", "structure": {"cell": {"a": 2.71, "b": 4.258, "c": 4.625}, "sites": [["Cr", "1a", 0, 0, 0], ["Ru", "1b", 0, 0.5, 0.3343], ["Ru", "1c", 0.5, 0, 0.4985], ["Ru", "1d", 0.5, 0.5, 0.8483]], "relaxed_in": "r²SCAN", "starting_structure": "a calculated one from the Alexandria database"}, "values": {"magnetic_order": "antiferromagnetic", "kind_of_order_is_decided_in_this_method": true, "net_moment_μB_per_formula_unit": 0.0, "site_moments_μB": {"Cr": [2.36, -2.36]}, "list_of_orders": [{"order": "the ground state's order (spins opposed in all of the Cr–Cr pairs at 2.72 Å, all at 4.25 Å and all at 4.64 Å)", "energy_meV_per_magnetic_atom": -114}, {"order": "spins opposed in all of the Cr–Cr pairs at 2.72 Å, all at 4.25 Å and none at 4.64 Å", "energy_meV_per_magnetic_atom": -51}, {"order": "parallel spins on Cr with Ru3 opposed", "energy_meV_per_magnetic_atom": 0}, {"order": "spins opposed in half of the Cr–Cr pairs at 2.72 Å, all at 4.25 Å and none at 4.64 Å", "energy_meV_per_magnetic_atom": 18.7}]}, "ground_state": {"method": "r²SCAN", "program": "dft", "energy_above_hull_meV_per_atom": 47}, "notes_on_the_results": {"notes": ["By their coarse meshes of k-points, the list's energies can be several meV off.", "Another structure of this formula, one built by analogy with a form of MnRu₃, in space group P6_3/mmc, lies 6 meV per atom below the crystal.", "Spins are opposed in all of the Cr–Cr pairs at 2.71 Å. The spins form alternating (111) layers, 2.0 Å apart.", "This is the lowest state found from 11 collinear starts. The list's distances and energies, per Cr, are from rougher runs with fewer k-points, on the structure relaxed from parallel spins. With the two compared states relaxed and with the full k-points, this state lies 127 meV per Cr below the state whose large Cr spins are parallel. The list leaves out further states, from +56 up."]}}